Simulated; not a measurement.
{"fragment": "CH4", "formula": "CH4", "covered_by": "Cl*, 6 in the cell, or 3.9 a nm²", "face": "NbSi₂(10-12)", "about": "Part of a network of reactions for the thermal atomic layer deposition of NbSi2 on itself. The slab was cut from the crystal at rev-vdW-DF2's lattice (a = 4.810, c = 6.607 Å), and is 7.6 Å thick, with its lowest 52% of atoms held and Si outermost. In rev-vdW-DF2 it had the lowest surface energy, by only 1 to 3%, of 24 endings of 6 low-index faces that aren't polar, each in its smallest cell, at chemical potentials midway between those of the film's equilibria with its two neighbouring solids. In rev-vdW-DF2's tests of this slab with Cl, CO and an adatom, a finer k-mesh than the energies' moved an energy of adsorption by up to 0.006 eV (0.5%), a wider cell (where the site was the same) by 0.01 eV (1.0%), and more held layers by 0.03 eV (2.5%), where the percentages are of those energies' mean size.", "method": "Plane-wave PAW DFT in our DFT code. rev-vdW-DF2 made the structures and vibrations, from starts that learned potentials proposed, and r²SCAN+rVV10, optB88-vdW and RPBE are single points on those structures. optB88-vdW is close kin to rev-vdW-DF2, so their agreement shows little. RPBE has no dispersion, so it binds large fragments too weakly, to the slab and to each other. A star marks what is adsorbed. Energies are electronic, with no zero-point energy unless they say so. PET-MAD ran with D3 dispersion. The slab is Nb27Si60, with its lowest 45 atoms held, in a cell of 1.53 nm² by 25 Å, with a dipole correction. Its k-mesh is 2×2 shifted for structures and 3×3 shifted for energies, which are extrapolated from a Gaussian smearing of 0.2 eV. Each energy had a search for lower electronic states. rev-vdW-DF2's also tested for a magnet, and the other methods have spin only where it found one. In a bond or a structure the slab's atoms are marked (s) and the layer's (l), and z is from the slab's highest atom under the layer alone. Atoms count as bonded within 1.22 times the sum of their covalent radii plus 0.1 Å, and hollows of different stacking aren't told apart. Wavenumbers are with the slab held still, so by the reduced mass the stretch of a bond to one of its atoms is too low, by up to about half where that atom is much the lighter. The layer is held still too, so the stretch of a heavy atom's bond to one of its light atoms can be several times too low. The layer's copies are spectators, and whatever the equation names is added to them. Every structure has that same count, which stay whole on the slab but are arranged anew, and its energy is taken against the layer alone, as its own search arranged it, which needn't be the lowest way. What is added can squeeze the spectators into the rest of a small cell, which can cost more than on a wide face at this coverage. Only a metal atom that is added, bare or in a complex, may bond to spectators, and not if one of its ligands is their like. Any other bond to one counts as another species, and so as another step. Whether such a layer would form, or last at a process's temperature, isn't tested here.", "the_layer_alone_in_rev-vdW-DF2": {"copies_by_their_bonds": {"Cl to 1 Nb and 1 Si": 6}}, "known_errors": ["Against 9 binding energies of H, O and small molecules on Ru, Rh and Ir, derived from measurements, the mean absolute error was 0.33 eV (29% of the mean size) in rev-vdW-DF2, 0.49 (43%) in r²SCAN+rVV10, 0.33 (29%) in optB88-vdW and 0.29 (25%) in RPBE. In rev-vdW-DF2, all of them were too strong. RPBE's error is mostly that of NH₃ and two alkanes, which it binds too weakly or not at all. In rev-vdW-DF2, 7 differences between them of over 0.2 eV (0.61 on average) were 25% off, and 100% had the right sign. So rev-vdW-DF2 missed our pass mark (0.2 eV and 25%, with differences under 50% off and 85% right in sign). Trends between faces are barely tested. No measured case had a halogen, a precursor or a large ligand, or was on Mo or a compound.", "That check is of clean faces. Among spectators only two values were checked, water's binding among O on Ru and CO's barrier to burning among O on Rh (with 0.44 of a layer, against the measured 0.5), and the mean absolute error was 0.18 eV (20% of the mean size) in rev-vdW-DF2, 0.33 (37%) in r²SCAN+rVV10, 0.18 (21%) in optB88-vdW and 0.27 (30%) in RPBE. These are too few for a pass.", "A lower arrangement may exist. A fragment that is no step's reactant has seldom had such a start.", "Of 161 random states and tops on covered faces, a search twice as long from another seed found one lower by over 0.1 eV for 29 (18%), by 1.12 eV at most, and only a higher one for 25. It found one for 1 of the 2 that had none.", "In 14 random cases with no spin in the narrower cells, VASP's r²SCAN+rVV10 gave the saddles' heights over their two ends within 0.008 eV of this program's on average (1.0% of their mean size), and 0.04 eV at worst."], "search": "The learned potential PET-MAD relaxed 62 starts, and then 32 changes to the lowest. Another learned potential relaxed the lowest again. DFT relaxed 5 of the proposed structures.", "reaction": "CH4(g) → CH4*", "its_energy_eV": {"covered": {"rev-vdW-DF2": -0.16, "r²SCAN+rVV10": -0.16, "optB88-vdW": -0.21, "RPBE": 0.07, "range": "0.28 eV, 187% of their mean size (0.05 eV without RPBE)", "signs": "differ, but only by RPBE's"}, "clean": {"rev-vdW-DF2": -0.14, "r²SCAN+rVV10": -0.14, "optB88-vdW": -0.18, "RPBE": 0.06}}, "rise_from_the_clean_face_eV": {"rev-vdW-DF2": -0.02, "r²SCAN+rVV10": -0.02, "optB88-vdW": -0.03, "RPBE": 0.02, "range": "0.05 eV, of values near zero (0.01 eV without RPBE)", "signs": "too near zero to tell"}, "in_rev-vdW-DF2": {"bonded": "it lies clear of the slab", "bonded_on_the_clean_face": "no bond to the slab", "bonds_to_the_slab_Å": "none, and the nearest contact is 3.30 Å", "own_bonds_Å": {"C1–H2": 1.1, "C1–H3": 1.1, "C1–H4": 1.1, "C1–H5": 1.1}, "bader_charge_e": -0.02, "bader_charges_e": {"C1": -0.01, "H2": -0.01, "H3": -0.0, "H4": 0.0, "H5": -0.0}, "work_function_eV": {"the_layer_alone": 4.69, "with_it": 4.67}, "wavenumbers_cm-1": "15i 43 59 77 92 106 1282 1286 1288 1501 1503 2939 3040 3044 3052", "to_the_nearest_spectators_Å": ["H5–Cl(l) 3.39", "H3–Cl(l) 3.44", "H3–Cl(l) 4.11"], "structure_Å": "C1 0.00 0.00 3.17; H2 0.57 0.94 3.10; H3 -0.91 0.08 2.55; H4 -0.28 -0.18 4.21; H5 0.62 -0.83 2.80; Cl(l) 2.91 -2.76 1.21; Cl(l) -1.67 3.31 1.61; Cl(l) -4.89 -0.27 1.61"}, "run_times": ["a search for a fragment's layers with the learned potential PET-MAD (107 atoms): 3,596 s on 16 vCPUs (AMD EPYC).", "anneals by molecular dynamics, and relaxations with a learned potential, and not DFT (93 atoms): 113 s on one shared H100.", "relaxations with a learned potential, and not DFT, 2 runs (93 to 98 atoms): 1 to 2 s each on one shared H100.", "rev-vdW-DF2 relaxation of a slab in our DFT code, 9 runs (93 to 98 atoms): 58 to 778 s each on 16 vCPUs (AMD EPYC, Intel Xeon).", "rev-vdW-DF2 single point on a slab in our DFT code, with a search for lower electronic states, 4 runs (93 to 98 atoms): 22 to 773 s each on 16 vCPUs (AMD EPYC, Intel Xeon).", "a search for a fragment's poses with the learned potential PET-MAD (92 atoms): 174 s on 16 vCPUs (Intel Xeon).", "a search for a fragment's poses among spectators with the learned potential PET-MAD (98 atoms): 349 s on 16 vCPUs (AMD EPYC).", "r²SCAN+rVV10 single point on a slab in our DFT code, with a search for lower electronic states, 2 runs (93 to 98 atoms): 115 to 123 s each on 16 vCPUs (AMD EPYC).", "optB88-vdW single point on a slab in our DFT code, with a search for lower electronic states, 2 runs (93 to 98 atoms): 106 to 162 s each on 16 vCPUs (Intel Xeon).", "RPBE single point on a slab in our DFT code, with a search for lower electronic states, 2 runs (93 to 98 atoms): 41 to 42 s each on 16 vCPUs (AMD EPYC).", "rev-vdW-DF2 force constants of an adsorbate by finite differences in our DFT code (98 atoms): 1,467 s on 16 vCPUs (Intel Xeon)."]}